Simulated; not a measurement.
{"formula": "ZrVMn4", "space_group": "R3m", "property": "relaxed structure and formation energy", "method": {"name": "r²SCAN", "program": "dft", "known_error": "On magnetic metals in our tests, it missed measured formation enthalpies by 0.08 eV per atom and volumes by 2% on average. Its competing phases and elements may have used any of our builds. Put on one zero, their energies agreed within 0.13 meV per atom in nine of ten, but about one magnetic run in fifty ended in another state."}, "notes": ["A learned potential took the relaxation's first steps, and DFT finished it. No distortion of lower symmetry was looked for, except any that an order of spins or orbitals brings, so the crystal may be unstable against one.", "The hull is built from a list of measured and predicted phases of these elements, in the same method. Most of those were relaxed by a learned potential and then loosely by DFT, which in a few left the potential's cell as it was.", "In our tests the cohesive energies of 22 transition metals missed by 0.4 eV per atom on average, and a compound carries its elements' errors in proportion.", "The states at the Fermi level are averaged over about 0.1 eV.", "A label such as Mn1 counts that element's sites, in the structure's order.", "The formation energy is relative to ω-Zr (lower in r²SCAN than its usual form), bcc V and antiferromagnetic δ-Mn (lower in r²SCAN than its usual form).", "Our list of phases has no other structure of this formula, so none was compared.", "r²SCAN can give a metal moments that are too large, or that the real one lacks, and can choose the wrong order.", "r²SCAN's large moments on Mn made several metals' volumes over 5% too large in our tests."], "caution": "Some of these results are doubtful; see the notes after them.", "values": {"formation_energy_eV_per_atom": -0.025, "energy_above_hull_meV_per_atom": 141, "cohesive_energy_eV_per_atom": 3.9, "band_gap_eV": 0.0, "states_at_fermi_level_per_eV_per_atom": 0.76, "unenhanced_sommerfeld_coefficient_mJ_per_K2_per_mol_of_atoms": 1.78, "density_g_per_cm3": 6.56, "volume_Å3_per_atom": 15.27, "magnetic_order": "ferrimagnetic", "kind_of_order_is_decided_in_this_method": true, "net_moment_μB_per_formula_unit": 3.93, "dimensions_of_bonding": 3, "is_polar": true, "nearest_neighbours_Å": {"Mn–Mn": 2.48, "Zr–Mn": 2.86, "V–Mn": 2.88}, "neighbours": {"Zr": "12 Mn (3 at 2.86, 6 at 3.00 and 3 at 3.02 Å) and 4 V (1 at 3.04 and 3 at 3.12 Å)", "V": "12 Mn (3 at 2.88, 6 at 2.99 and 3 at 3.02 Å) and 4 Zr (1 at 3.04 and 3 at 3.12 Å)", "Mn1": "6 Mn at 2.48 Å, 3 Zr at 3.02 Å and 3 V at 3.02 Å [icosahedron]", "Mn2": "6 Mn (2 at 2.48 and 4 at 2.58 Å), 3 Zr (1 at 2.86 and 2 at 3.00 Å) and 3 V (1 at 2.88 and 2 at 2.99 Å) [icosahedron]"}, "lowest_mixture_of_other_formulas": [{"formula": "VMn2", "space_group": "I4/mmm", "share_of_atoms": 0.5, "formation_energy_eV_per_atom": -0.161, "structure_is_by_analogy": true}, {"formula": "ZrMn2", "space_group": "P6_3/mmc", "share_of_atoms": 0.5, "formation_energy_eV_per_atom": -0.171, "structure_is_from": "the Materials Project"}], "energy_above_that_mixture_meV_per_atom": 141}, "structure": {"cell": {"a": 5.162, "c": 11.908}, "sites": [["Zr", "3a", 0, 0, 0], ["V", "3a", 0, 0, 0.2552], ["Mn", "3a", 0, 0, 0.6282], ["Mn", "9b", 0.1668, 0.8332, 0.4617]], "relaxed_in": "r²SCAN", "before_relaxation": {"source": "a calculated one from the Alexandria database", "space_group": "F-43m", "cell": {"a": 6.834}, "sites": [["Zr", "4a", 0, 0, 0], ["V", "4c", 0.25, 0.25, 0.25], ["Mn", "16e", 0.6243, 0.6243, 0.6243]]}}, "notes_on_the_results": {"notes": ["The crystal's relaxation began in space group F-43m with 6 atoms in the primitive cell, and didn't keep that symmetry.", "Against the structure on which the magnetic orders were first compared, the lowest one's relaxation strains the crystal by up to 4.1%."]}, "run_times": {"relaxation_and_ground_state": ["The learned potential PET-OMat, first guess at the structure, which DFT may not use (6 atoms): 11 s on 4 vCPUs (AMD EPYC).", "r²SCAN single point, 6 runs (6 atoms, spin-polarised): from 24 s (7×7×7 k-mesh, light settings) to 2.5 min (8×8×8 k-mesh, light settings) on 4 vCPUs (Intel Xeon), summing to 7.4 min.", "r²SCAN relaxation (6 atoms, 8×8×8 k-mesh, spin-polarised, 6 steps): 21 s on 4 vCPUs (Intel Xeon).", "r²SCAN relaxation, 3 runs (spin-polarised): from 26 s (6 atoms, 432 k-points, 8 steps) to 52 s (12 atoms, 216 k-points, 7 steps) on 16 vCPUs, summing to 1.9 min.", "r²SCAN single point, 25 runs: from 8 s (6 atoms, 7×7×7 k-mesh, light settings) to 3.5 min (12 atoms, 216 k-points, spin-polarised, light settings) on 4 vCPUs (Intel Xeon), summing to 13 min.", "r²SCAN single point, 2 runs (12 atoms, spin-polarised): 9 s (216 k-points, light settings) and 85 s (512 k-points) on 16 vCPUs.", "r²SCAN single point with band energies (6 atoms, 1,024 k-points, bands at 247 k-points, spin-polarised): 27 s on 16 vCPUs (Intel Xeon).", "Together these used 2.5 vCPU-hours."]}}